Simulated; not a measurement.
{"formula": "Ni2PdSn4", "space_group": "R-3m", "property": "electric field gradients and quadrupole couplings", "method": {"name": "r²SCAN", "program": "our DFT code", "known_error": "In our tests on 74 crystals, 83 quadrupole couplings of various elements lay typically 10% from the measured ones, and within 25% four times in five, though small ones can be far off."}, "notes": ["The gradients are for atoms at rest. Vzz is the tensor's principal value of largest size. A coupling is the size of eQVzz/h, for the isotope's tabulated quadrupole moment Q (Stone, IAEA, INDC(NDS)-0833, 2021). A site's number counts its element's sites in the structure's order.", "Spin–orbit coupling is left out, which can move the gradients at and beside Sn. In our tests it moved some heavy elements' by next to nothing, and Bi's in Bi₂Se₃ by over half.", "The gradient at Pd is what is left of large parts that cancel. In our repeats of gradients over 0.3 × 10²¹ V/m² that passed our other checks, our DFT code's and VASP's sizes differed by over a quarter at 3 of 36 sites of Pd and 12 of 55 of Pt.", "The gradient at Ni is less sure than the known error says. In our repeats of gradients over 0.3 × 10²¹ V/m² that passed our other checks, our DFT code's and VASP's sizes differed by over a quarter at 17 of 48 sites of Ni and 12 of 44 of Ir, against 4% of all others."], "caution": "Some of these results are doubtful; see the notes after them.", "values": {"sites": {"Ni": {"Vzz_1e21_V_per_m2": -1.26, "asymmetry": 0.0, "Vzz_axis": "along c (along its bonds to Pd and Sn)", "isotope": "61Ni", "quadrupole_coupling_size_MHz": 4.92, "highest_NQR_line_MHz": 2.46}, "Pd": {"Vzz_1e21_V_per_m2": -9.19, "asymmetry": 0.0, "isotope": "105Pd", "quadrupole_coupling_size_MHz": 147, "highest_NQR_line_MHz": 44.0}, "Sn1": {"Vzz_1e21_V_per_m2": 4.13, "asymmetry": 0.0}, "Sn2": {"Vzz_1e21_V_per_m2": 10.9, "asymmetry": 0.0}}}, "structure": {"cell": {"a": 4.15, "c": 26.849}, "sites": [["Ni", "6c", 0, 0, 0.0987], ["Pd", "3a", 0, 0, 0], ["Sn", "6c", 0, 0, 0.2003], ["Sn", "6c", 0, 0, 0.3846]], "relaxed_in": "r²SCAN", "starting_structure": "a calculated one from the Alexandria database"}, "ground_state": {"method": "r²SCAN", "program": "our DFT code", "energy_above_hull_meV_per_atom": 2, "magnetic_order": "none"}, "notes_on_the_results": {"notes": ["By Löwdin's projections, Ni's d orbitals hold 8.94 electrons, and dxy + dx²−y² − (dxz + dyz)/2 − dz² is +0.02, with z along the axis of Vzz. These counts move charge from anions to cations, so they compare only between sites with like neighbours, and to about 0.03 electron. A positive imbalance makes Vzz more positive, but uneven p orbitals, which aren't counted, often outweigh it.", "At Pd, Sn1 and Sn2, a coarser mesh of k-points may change the gradient by up to a quarter, or by 0.04 × 10²¹ V/m² where it is small."]}, "run_times": {"this_property": ["Our DFT code, r²SCAN single point with electric field gradients (7 atoms, 3,267 k-points): 13 s on 16 vCPUs (AMD EPYC).", "Our DFT code, r²SCAN single point with electric field gradients (7 atoms, 1,350 k-points): 26 s on 4 vCPUs (AMD EPYC).", "Our DFT code, r²SCAN single point (7 atoms, 722 k-points): 20 s on 4 vCPUs (AMD EPYC).", "Together these used 6.5 vCPU-minutes."]}}